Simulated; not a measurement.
{"formula": "Ca4Fe3CrO10", "space_group": "P2_1/c", "property": "refractive index and optical absorption", "method": {"name": "r²SCAN+U by independent particles, moved to HSE06's gap, without excitons, local fields, phonons or spin–orbit coupling", "program": "dft", "known_error": "We have no test on magnets, and in our tests on 54 other crystals with direct gaps over 1.2 eV, it missed the refractive index measured below the gap by 3% on average."}, "notes": ["In a magnet one shift for all transitions is crude, and those within an ion's own shell, which colour many such crystals, are missing.", "The onsets share the error of HSE06's gap. In our tests on 44 magnetic insulators of 3d metals, HSE06 missed the measured gap, mostly an edge of absorption, by 0.7 eV on average, and was usually too wide.", "Coordinates of k are in the reciprocal axes of the conventional cell.", "The remaining notes are on the crystal's structure and ground state.", "In our tests on oxides, the gap in r²SCAN with a U missed measured ones by 0.5 eV on average, and was about as often too wide as too narrow.", "r²SCAN+U can choose the wrong magnetic order, or give one to a crystal that really has none."], "values": {"refractive_index_at_long_wavelengths": 2.02, "electronic_permittivity": 4.09, "refractive_index_at_589_nm": 2.09, "refractive_index_at_589_nm_by_polarisation": {"along b": 2.08, "at 14° from a": 2.09, "at 34° from c": 2.11}, "birefringence_at_long_wavelengths": 0.034, "birefringence_at_589_nm": 0.034, "abbe_number": 18, "onset_of_direct_absorption_at_1_per_μm_eV": 3.38, "onset_above_band_gap_eV": 0.34, "onset_of_direct_absorption_at_10_per_μm_eV": 3.67, "direct_absorption_at_589_nm_per_μm": 0, "efficiency_of_an_ideal_solar_cell_0.5_μm_thick_by_direct_absorption_percent": 1.8}, "structure": {"cell": {"a": 5.587, "b": 5.425, "c": 15.642, "beta": 110.85}, "sites": [["Ca", "4e", 0.0845, 0.0262, 0.6076], ["Ca", "4e", 0.3711, 0.0256, 0.8927], ["Fe", "2a", 0, 0, 0], ["Fe", "4e", 0.3164, 0.5547, 0.7516], ["Cr", "2d", 0.5, 0, 0.5], ["O", "4e", 0.0641, 0.0298, 0.1423], ["O", "4e", 0.2497, 0.7299, 0.0179], ["O", "4e", 0.2874, 0.2319, 0.0178], ["O", "4e", 0.2917, 0.0253, 0.3637], ["O", "4e", 0.3762, 0.5977, 0.2499]], "relaxed_in": "r²SCAN+U (U = 2.5 eV on Fe and 1 eV on Cr)", "starting_structure": "a calculated one from the Materials Project"}, "ground_state": {"method": "r²SCAN+U", "program": "dft", "energy_above_hull_meV_per_atom": 9, "magnetic_order": "antiferromagnetic"}, "notes_on_the_results": {"notes": ["Every transition is moved up by 1.25 eV, which makes the least direct gap 3.04 eV, as in HSE06. That is also its band gap.", "The transition across r²SCAN+U's least direct gap, at the zone-boundary point k = (0.5, 0.5, 0), is forbidden or nearly so: its Kane energy 2|p|²/m is under 0.01 eV. No transition at that point up to 3.0 eV higher has a mean Kane energy of 1 eV.", "Direct absorption that is under 1 per μm, but can still matter in a thick piece, begins at the least direct gap of 3.04 eV.", "Some polarisation reaches 1 per μm at 3.35 eV, and at 3.64 eV all of them do, a spread of 0.29 eV. The first polarisation lies at 12° from a and the last nearly perpendicular to the ab plane, 73° apart.", "Up to 10 eV, the mean ε₂, smoothed by 0.1 eV, has peaks of 2.4 at 3.8 eV, 3.8 at 5.5 eV and 4.1 at 7.3 eV.", "Sunlight (AM1.5G) offers 1.6 mA/cm² above the band gap of 3.04 eV, of which a film 500 nm thick on a mirror, with no reflection at its front, absorbs 0.7. With only the radiative loss of a perfect absorber with that gap, a film's efficiency would be 1.8%."]}, "run_times": {"this_property": ["HSE06 single point with band energies (36 atoms, 18 k-points, bands at 6 k-points, spin-polarised): 1.8 min on 16 vCPUs (AMD EPYC).", "r²SCAN+U single point with independent-particle optics (36 atoms, 100 k-points, 50-point k-mesh for the optics, 341 bands, k·p interpolation between the k-points, spin-polarised): 2.4 min on 16 vCPUs (AMD EPYC).", "r²SCAN+U single point with independent-particle optics (36 atoms, 100 k-points, 1 k-point for the optics, 130 empty bands, spin-polarised): 3.5 min on 16 vCPUs (AMD EPYC).", "Together these used 2.0 vCPU-hours."]}}